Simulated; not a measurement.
{"formula": "UOIBr", "space_group": "Pc", "property": "magnetic ground state among collinear orders", "method": {"name": "r²SCAN+rVV10", "program": "dft", "known_error": "On compounds of Ce, Yb and the actinides in our tests, it told rightly whether a magnet has a net moment or is an antiferromagnet in 29 of 41, and gave moments to 30 of 43 that have no magnetic order. Its competing phases and elements may have used any of our builds. Put on one zero, their energies agreed within 0.13 meV per atom in nine of ten, but about one magnetic run in fifty ended in another state."}, "notes": ["The moments are spins alone, and a site's is that within a sphere whose radius is about 0.4 of its atom's shortest bond.", "The values with spin–orbit coupling rest on a further run, with no atom moved and the spins started along c. All the others leave it out. A small change in an actinide's spin doesn't show that the coupling matters little.", "A partly filled 5f shell has several states in r²SCAN, and a calculation can end in one that is up to 0.1 eV per atom above the lowest, with another gap and another ranking of the magnetic orders. An order of the 5f electrons can distort a crystal far more here than it really does: in our tests it strained a cubic one by 3.5%.", "The moments on uranium are the spins alone, without the orbital moment, which opposes the spin and is usually as large or larger. The real moments on uranium, and their order, may be quite different, or they may vanish.", "r²SCAN puts the filled 5f levels of uranium too high and the empty ones too low, so the real gap may be much wider than r²SCAN's, as it was by 1.5 to 2 eV in our tests of three dioxides.", "With spin–orbit coupling a gap in r²SCAN+rVV10 is usually too narrow, so it needn't be nearer the real one than the gap without."], "caution": "Some of these results are doubtful; see the notes after them.", "structure": {"cell": {"a": 7.994, "b": 3.891, "c": 6.926, "beta": 106.53}, "sites": [["U", "2a", 0, 0.233, 0], ["O", "2a", 0.0005, 0.2396, 0.6414], ["I", "2a", 0.304, 0.2575, 0.4139], ["Br", "2a", 0.7311, 0.2618, 0.2272]], "relaxed_in": "r²SCAN+rVV10", "starting_structure": "a calculated one from the Alexandria database"}, "values": {"magnetic_order": "ferromagnetic", "kind_of_order_is_decided_in_this_method": false, "net_moment_μB_per_formula_unit": 2.0, "magnetisation_T": 0.23, "site_moments_μB": {"U": 1.58, "O": -0.06}, "with_spin_orbit": {"sizes_of_spin_moments_μB": {"U": 1.47}, "net_spin_moment_μB_per_formula_unit": 1.88}, "without_it_on_the_same_k_points": {"sizes_of_spin_moments_μB": {"U": 1.58}, "net_spin_moment_μB_per_formula_unit": 2.0}, "list_of_orders_from_another_structure_or_filling": [{"order": "spins opposed in 2/3 of the U–U pairs at 3.87 Å, 1/3 at 6.71 Å and 1/3 at 8.11 Å", "energy_meV_per_magnetic_atom": -4.6}, {"order": "parallel spins", "energy_meV_per_magnetic_atom": 0}, {"order": "spins opposed in 2/3 of the U–U pairs at 3.87 Å, 2/3 at 6.71 Å and 2/3 at 8.11 Å", "energy_meV_per_magnetic_atom": 16.3}, {"order": "spins opposed in 2/3 of the U–U pairs at 3.87 Å, 2/3 at 6.71 Å and 1/3 at 8.11 Å", "energy_meV_per_magnetic_atom": 16.3}]}, "ground_state": {"method": "r²SCAN+rVV10", "program": "dft", "energy_above_hull_meV_per_atom": 0}, "notes_on_the_results": {"notes": ["Opposed spins lay about as low or lower in the rougher runs, and that order may not have been relaxed in the structure by which parallel spins then gained, so the kind of order isn't decided.", "By their coarse meshes of k-points, the list's energies can be several meV off.", "The runs in the list of orders had another structure, spin state or filling of the orbitals than the ground state, so their energies don't measure the coupling of its spins.", "The crystal's relaxation began in space group R3m with 4 atoms in the primitive cell, and didn't keep that symmetry.", "This is the lowest state found from nine collinear starts. The list's distances and energies, per U, are from rougher runs with fewer k-points, on the structure to which parallel spins first relaxed. With the two compared states relaxed and with the full k-points, the best other state of short period (spins opposed in 2/3 of the pairs at 3.87 Å, 2/3 at 6.71 Å and 2/3 at 8.11 Å) lies 33 meV per U higher. An order that turns over less often, as with two layers up and two down, or unevenly, as with one spin in four, lies closer to parallel spins, at +15.6 meV per U with the full k-points, but isn't counted as the best other state. The list leaves out further states, from +34 up.", "Parallel spins gain 53 meV per U by a distortion that changes the crystal's symmetry, to which an opposed order led. Much of that gain may come from another filling of the f orbitals, and not from the atoms' moves.", "Another order, which lay 16.3 meV per U above parallel spins in the rougher runs, has no final run on this state's structure. So their lead may be smaller."]}}